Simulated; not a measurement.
{"formula": "RbAl(SO4)2", "space_group": "C2/m", "property": "band gap", "method": {"name": "HSE06, without phonons or spin–orbit coupling, but for the values that name the coupling", "program": "dft"}, "notes": ["Coordinates of k are in the reciprocal axes of the conventional cell."], "structure": {"cell": {"a": 8.043, "b": 5.035, "c": 8.182, "beta": 95.52}, "sites": [["Rb", "2a", 0, 0, 0], ["Al", "2c", 0, 0, 0.5], ["S", "4i", 0.3699, 0, 0.6866], ["O", "4i", 0.2288, 0, 0.5579], ["O", "4i", 0.32, 0, 0.8519], ["O", "8j", 0.0256, 0.2611, 0.3368]], "relaxed_in": "r²SCAN", "starting_structure": "a calculated one from the Open Quantum Materials Database"}, "values": {"band_gap_eV": 7.72, "gap_type": "indirect", "valence_top_at": "zone-boundary point k = (1, 0, 0)", "conduction_bottom_at": "Γ", "least_direct_gap_eV": 7.76, "least_direct_gap_at": "Γ", "band_gap_with_spin_orbit_eV": 7.72}, "ground_state": {"method": "r²SCAN", "program": "dft", "energy_above_hull_meV_per_atom": 0, "band_gap_eV": 6.55, "magnetic_order": "none"}, "notes_on_the_results": {"notes": ["Spin–orbit coupling doesn't change the gap in r²SCAN on this structure, and so is taken not to change HSE06's."], "on_the_method": {"known_error": "In our tests on 19 crystals other than halides to which it gave over 6 eV, HSE06 missed the measured gap, mostly an edge of absorption, by 0.65 eV on average, and was usually too narrow."}}, "run_times": {"this_property": ["HSE06 single point with band energies (12 atoms, 36 k-points, bands at 3 k-points): 11 s on 16 vCPUs (Intel Xeon).", "r²SCAN+SOC single point with band energies (12 atoms, 64 k-points, with a search for the band edges over many further k-points): 8 s on 16 vCPUs (Intel Xeon).", "Together these used 5.1 vCPU-minutes.", "Of these, the runs added for a study of the band edges with spin–orbit coupling (methods run: r²SCAN+SOC) used 2.1 vCPU-minutes.", "A calculation may also rest on runs that weren't added for it."]}}